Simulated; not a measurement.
{"what": "the Si 2p and Ge 2p XPS lines at a defect", "defect": "interstitial H", "place": "7.4 Å into the Si₀.₅Ge₀.₅ from interface 1, the (001) interface of Si₀.₅Ge₀.₅ under Si", "stack": "Si₀.₅Ge₀.₅ on Si(001)", "series": ["XPS lines: interstitial H beside site 66 in a stack of Si₀.₇₅Ge₀.₂₅ on Si(001), and in stacks of the same bonding, by the alloy's share of Ge"], "model": "The clean cell has 240 atoms and is 12.2 × 12.2 Å in the plane. It repeats 17 Å of Si₀.₅Ge₀.₅ and 16 Å of Si, with no vacuum. The cell is a coherent (001) superlattice of 17 Å of Si₀.₅Ge₀.₅ and 16 Å of Si, with Si's r²SCAN lattice constant in the plane (a = 5.444 Å). The Si₀.₅Ge₀.₅ is compressed by 1.9%. The alloy is quasi-random, with nearly its mean composition in each plane, and its band edges are those of a small cell that was chosen to match larger random ones'. It was built from the ideal lattices, and r²SCAN relaxed its atoms and, with the alloy ordered, its period.", "method": "XPS binding energies by ΔSCF in VASP 6.6.1, with plane waves to 420 eV and PAW potentials, in the screened hybrid HSE06, the meta-GGA r²SCAN and the GGA PBEsol, each self-consistent. A binding energy is the total energy with one core electron taken from one atom, less the ground state's, with the atoms held. The valence electrons relax about the hole. The hole is spherical and has no spin, and the other core electrons are frozen, so there are no multiplets, spin–orbit splittings, satellites or widths. The structures were relaxed beforehand in our DFT code's HSE06. The runs have the one k-point (¼, ¼, ¼). The electron leaves the cell, and the hole's periodic images are removed by this study's own solution of Komsa and Pasquarello's model, with the layers' calculated optical permittivities. That leaves a lone hole at its nearest interface, with the thick layer on each side going on for ever, and with any layer of under 8.5 Å between them as it is. No layer has free carriers. The defect has the lowest form that a search found near its site, from starts that were built by rule or proposed by learned potentials. It's named as it was built, and its bonds show what it became. Only a few of the added and near atoms have a hole. Most near ones were picked for a bond to an added atom or for the largest change of their potential in our DFT code, so they aren't typical. Each charge has the spin that a search for lower electronic states found in our DFT code, and keeps it with the hole. Of the charges that stayed at the defect, those given are up to three that HSE06 has lowest as the Fermi level crosses the gap of Si₀.₅Ge₀.₅, with the one at its top, and the neutral one of a bare O vacancy. None under −4 was tried, and those over +4 only for some impurities and added protons. The defect's own images are removed by that model too, with static permittivities, and its cell is lined up with the clean stack at the far atoms. The PAW files are Ge_d_GW, H and Si_GW. VASP's warning from BRMIX comes once, as a charged cell's run starts from neutral atoms' densities, and is harmless there. Where mixing didn't settle, a run went on by direct minimisation, and any error from FEXCP is that first try's.", "known_errors": "Against measurements, this study's HSE06 values (r²SCAN's at metals) were off on average by 0.32 eV (28.4%) in 55 shifts of atoms at interfaces or defects (with the right sign in 50 of the 51 of 0.3 eV or more), 0.33 eV (12.1%) in 16 shifts between layers (with the right sign in 16 of the 16 of 0.3 eV or more) and 0.42 eV (42% of a typical shift of 1 eV) in 38 lines counted from another element's or from a metal's Fermi level. Our marks are 25% with nine right signs in ten for each of the first two groups, and 0.5 eV for the third. By those, the first misses. Without GeO₂'s values, whose miss led us to change Ge's PAW file, the first group was 0.29 eV (26.6%) off, and the first misses. 49 more measured values have no calculated one. A measured peak's assignment to a bonding is itself often inferred, and some were measured on another shell, as Ga's and Ge's 3d. Of the shifts in the first two groups, Si's 36 were 0.20 eV (10.8%) off; Ge's 5 were 0.70 eV (39%) off, too small. As a test of the frozen core, HSE06's shifts between gas molecules were set against all-electron ΔSCF in PySCF: Si 2p was, on average over 5 shifts, 0.26 eV (12%) too large; Ge 2p was, on average over 4 shifts, 0.04 eV (1%) too large. In r²SCAN, a cell of twice the area moved six shifts in three clean stacks by up to 0.04 eV (4% of a shift of 1 eV), and a 4 × 4 mesh of k-points by up to 0.01. A shift between two layers includes this model's interface dipole. Its error can only be judged from the band offsets, which have the functional's own error too. In our DFT code's HSE06 its barrier for holes from Si₀.₅Ge₀.₅ into Si, as a mean over its interfaces, is 0.15 eV (42%) over one laboratory's measurement. Over this study's defects the size checks average 0.02, 0.03 and 0.07 eV at charges 0, ±1 and ±2 (about 9, 3 and 6% of the initial-state changes), though far-reaching forms have none. At ±3 and ±4, where few have one, the correction for the defect's images averages 0.4 eV (25%). No higher charge has one, so those are the least sure. ", "notes": ["No value is given where the hole pulls an empty level under the filled ones, and draws electrons into it, which sudden photoemission need not do. That is so in r²SCAN and PBEsol for Si66 in charge +1 and Ge56 in charge +1."], "conventions": "A shift is positive where the binding energy is higher, and counts from a layer's mean line in the clean stack: Si 2p and Ge 2p from that of the Si₀.₅Ge₀.₅. A mean line is that of the layer's regular inner atoms, with their mean initial state and the mean screening of up to three of them. A shift's initial-state part is that of the core's Kohn–Sham level in the ground state, and its final-state part is the rest, which comes from how the hole is screened. Each binding energy is calculated as a difference from the same line in a gas, and put on an absolute scale by the measured Si 2p at 107.3 eV in SiH₄ (as given in Ozaki, arXiv:1607.05544, 2016). A shift uses no measured value. The valence edge of Si₀.₅Ge₀.₅ is its bulk's, at the layer's middle in the clean stack, in each functional's own bands, and a crystal's includes spin–orbit coupling. Its distance from this cell's last filled level is our DFT code's, with r²SCAN's for PBEsol. A measurement from the Fermi level is higher by that level's height over the edge. An IAO charge is an atom's charge in our DFT code's intrinsic atomic orbitals, in HSE06, without the hole. Atoms keep their numbers in the clean stack. A depth counts from the plane that divides two layers, which an interface's own atoms can lie on either side of. Interface 1 is the (001) interface of Si₀.₅Ge₀.₅ under Si. Interface 2 is the (001) interface of Si under Si₀.₅Ge₀.₅. Added atoms follow the last. A change is an atom's binding energy with the defect, less its own in the clean stack. Places in Å count from the defect's centre, with z across the layers. A size check is what a cell of twice the area, relaxed again, would add to a line's initial-state part, going by the potential at that atom in our DFT code's HSE06. The values don't include it.", "mean_lines_of_the_clean_stack": [{"line": "Si 2p", "layer": "Si₀.₅Ge₀.₅", "inner_atoms": 40, "of_which_a_hole_counts_in_the_mean": 1, "shift_eV": "the zero", "Si 2p binding energy from the valence edge of Si₀.₅Ge₀.₅, eV": {"HSE06": 99.62, "r²SCAN": 99.75, "PBEsol": 100.04}, "standard_deviation_of_their_initial_state_shifts_in_PBEsol_eV": 0.05, "slope_of_the_layer's_initial_state_shifts_along_z_in_PBEsol_eV_per_nm": 0.0, "part of the line that is screening by the other layers, in the continuum model, eV": 0.0}, {"line": "Ge 2p", "layer": "Si₀.₅Ge₀.₅", "inner_atoms": 40, "of_which_a_hole_counts_in_the_mean": 1, "shift_eV": "the zero", "Ge 2p binding energy from the valence edge of Si₀.₅Ge₀.₅, less that of gaseous GeH₄ from the vacuum, eV": {"HSE06": -7.73, "r²SCAN": -7.6, "PBEsol": -7.36}, "standard_deviation_of_their_initial_state_shifts_in_PBEsol_eV": 0.02, "slope_of_the_layer's_initial_state_shifts_along_z_in_PBEsol_eV_per_nm": 0.0, "part of the line that is screening by the other layers, in the continuum model, eV": 0.0}, {"line": "Si 2p", "layer": "Si", "inner_atoms": 80, "of_which_a_hole_counts_in_the_mean": 1, "shift_eV": {"HSE06": 0.0, "r²SCAN": 0.0, "PBEsol": 0.0}, "Si 2p binding energy from the valence edge of Si₀.₅Ge₀.₅, eV": {"HSE06": 99.62, "r²SCAN": 99.74, "PBEsol": 100.04}, "standard_deviation_of_their_initial_state_shifts_in_PBEsol_eV": 0.01, "slope_of_the_layer's_initial_state_shifts_along_z_in_PBEsol_eV_per_nm": 0.0, "part of the line that is screening by the other layers, in the continuum model, eV": 0.0}], "the_same_atoms_in_the_clean_stack": [{"atom": "Si66", "place": "7.7 Å into the Si₀.₅Ge₀.₅ from interface 1", "bonds_angstrom": {"Si54": 2.345, "Si77": 2.346, "Ge73": 2.384, "Ge56": 2.393}, "iao_charge": 0.04, "Si 2p shift, eV": {"HSE06": 0.0, "r²SCAN": 0.0, "PBEsol": 0.0}, "parts_of_PBEsol's_shift_eV": {"initial_state": 0.01, "final_state": -0.01}}, {"atom": "Si77", "place": "6.3 Å into the Si₀.₅Ge₀.₅ from interface 1", "bonds_angstrom": {"Si66": 2.346, "Si62": 2.347, "Si81": 2.354, "Ge87": 2.39}, "iao_charge": 0.02, "Si 2p shift, eV": {"HSE06": -0.02, "r²SCAN": -0.02, "PBEsol": -0.02}, "parts_of_PBEsol's_shift_eV": {"initial_state": -0.05, "final_state": 0.03}}, {"atom": "Ge56", "place": "7.7 Å into the Si₀.₅Ge₀.₅ from interface 2", "bonds_angstrom": {"Si41": 2.382, "Si66": 2.393, "Si61": 2.395, "Si46": 2.395}, "iao_charge": -0.09, "Ge 2p shift, eV": {"HSE06": -0.01, "r²SCAN": -0.01, "PBEsol": -0.01}, "parts_of_PBEsol's_shift_eV": {"initial_state": -0.03, "final_state": 0.02}}], "with_the_defect": [{"charge": "+1", "net_spin_moment_mu_B": 0, "Fermi levels at which our DFT code's HSE06 has it lowest of the charges that stayed at the defect, in eV over the valence edge of Si₀.₅Ge₀.₅ where that layer comes nearest, in a gap of 0.73 eV": [0.0, 0.22], "place": "8.3 Å into the Si₀.₅Ge₀.₅ from interface 1", "new_bonds_angstrom": {"Ge56–H241": 1.68, "Si66–H241": 1.57}, "broken_bonds_angstrom": {"Ge56–Si66": 3.18}, "atoms_with_a_hole": [{"atom": "Si66", "which": "bonded to the added H", "place": "7.5 Å into the Si₀.₅Ge₀.₅ from interface 1", "bonds_angstrom": {"H241": 1.571, "Si77": 2.328, "Si54": 2.332, "Ge73": 2.371}, "iao_charge": 0.21, "Si 2p shift, eV": {"HSE06": 0.85}, "change_eV": {"HSE06": 0.85}, "size_check_eV": 0.0}, {"atom": "Si77", "which": "3.2 Å from the defect's centre", "place": "6.3 Å into the Si₀.₅Ge₀.₅ from interface 1", "bonds_angstrom": {"Si66": 2.328, "Si62": 2.346, "Si81": 2.351, "Ge87": 2.393}, "iao_charge": 0.01, "Si 2p shift, eV": {"HSE06": 0.33, "r²SCAN": 0.31, "PBEsol": 0.26}, "parts_of_PBEsol's_shift_eV": {"initial_state": 0.24, "final_state": 0.02}, "change_eV": {"HSE06": 0.35, "r²SCAN": 0.33, "PBEsol": 0.28}, "parts_of_PBEsol's_change_eV": {"initial_state": 0.29, "final_state": -0.01}, "size_check_eV": 0.0}, {"atom": "Ge56", "which": "bonded to the added H", "place": "7.5 Å into the Si₀.₅Ge₀.₅ from interface 2", "bonds_angstrom": {"H241": 1.679, "Si41": 2.361, "Si46": 2.38, "Si61": 2.383}, "iao_charge": 0.14, "Ge 2p shift, eV": {"HSE06": 0.99}, "change_eV": {"HSE06": 1.0}, "size_check_eV": 0.0}], "near_atoms_angstrom": {"H241": [0.0, 0.0, 0.0], "Si66": [1.15, 0.73, 0.79], "Ge56": [-1.29, -0.12, -1.07], "Ge73": [1.57, -1.21, 2.1], "Si61": [-2.88, -0.63, 0.63], "Si46": [-0.36, -1.88, -2.37], "Si54": [2.71, 1.21, -0.88], "Si77": [0.22, 2.47, 2.02], "Si41": [-1.6, 1.9, -2.26], "Ge63": [2.09, -3.03, 0.59], "Ge53": [0.23, -3.63, -0.85], "Si76": [-2.2, -2.41, 1.98], "Ge86": [-0.39, -1.79, 3.4], "Si43": [3.23, -0.63, -2.24], "Si71": [-3.34, 1.2, 2.02], "Si33": [1.47, -1.23, -3.69], "Si81": [-1.56, 1.82, 3.42]}, "PBEsol's initial-state changes of the near atoms' lines, with no hole, eV": {"Si66 2p": 0.66, "Ge56 2p": 0.83, "Ge73 2p": 0.26, "Si61 2p": 0.33, "Si46 2p": 0.3, "Si54 2p": 0.3, "Si77 2p": 0.29, "Si41 2p": 0.33, "Ge63 2p": 0.22, "Ge53 2p": 0.23, "Si76 2p": 0.25, "Ge86 2p": 0.23, "Si43 2p": 0.24, "Si71 2p": 0.23, "Si33 2p": 0.25, "Si81 2p": 0.23}}, {"charge": "−1", "net_spin_moment_mu_B": 0, "Fermi levels at which our DFT code's HSE06 has it lowest of the charges that stayed at the defect, in eV over the valence edge of Si₀.₅Ge₀.₅ where that layer comes nearest, in a gap of 0.73 eV": [0.23, 0.73], "place": "7.5 Å into the Si₀.₅Ge₀.₅ from interface 1", "new_bonds_angstrom": {"Si77–H241": 1.64}, "atoms_with_a_hole": [{"atom": "Si66", "which": "2.7 Å from the defect's centre", "place": "7.8 Å into the Si₀.₅Ge₀.₅ from interface 1", "bonds_angstrom": {"Si77": 2.327, "Si54": 2.331, "Ge73": 2.376, "Ge56": 2.388}, "iao_charge": 0.04, "Si 2p shift, eV": {"HSE06": -0.44, "r²SCAN": -0.41, "PBEsol": -0.35}, "parts_of_PBEsol's_shift_eV": {"initial_state": -0.32, "final_state": -0.03}, "change_eV": {"HSE06": -0.44, "r²SCAN": -0.42, "PBEsol": -0.35}, "parts_of_PBEsol's_change_eV": {"initial_state": -0.33, "final_state": -0.02}, "size_check_eV": -0.01}, {"atom": "Si77", "which": "bonded to the added H", "place": "6.6 Å into the Si₀.₅Ge₀.₅ from interface 1", "bonds_angstrom": {"H241": 1.645, "Si62": 2.323, "Si66": 2.327, "Si81": 2.34, "Ge87": 2.584}, "iao_charge": 0.09, "Si 2p shift, eV": {"HSE06": -0.46, "r²SCAN": -0.45, "PBEsol": -0.42}, "parts_of_PBEsol's_shift_eV": {"initial_state": -0.48, "final_state": 0.06}, "change_eV": {"HSE06": -0.44, "r²SCAN": -0.43, "PBEsol": -0.39}, "parts_of_PBEsol's_change_eV": {"initial_state": -0.43, "final_state": 0.04}, "size_check_eV": -0.01}, {"atom": "Ge56", "which": "2.6 Å from the defect's centre", "place": "7.7 Å into the Si₀.₅Ge₀.₅ from interface 2", "bonds_angstrom": {"Si41": 2.384, "Si46": 2.385, "Si66": 2.388, "Si61": 2.398}, "iao_charge": -0.08, "Ge 2p shift, eV": {"HSE06": -0.34, "r²SCAN": -0.32, "PBEsol": -0.28}, "parts_of_PBEsol's_shift_eV": {"initial_state": -0.3, "final_state": 0.02}, "change_eV": {"HSE06": -0.33, "r²SCAN": -0.31, "PBEsol": -0.27}, "parts_of_PBEsol's_change_eV": {"initial_state": -0.27, "final_state": 0.0}, "size_check_eV": -0.01}], "near_atoms_angstrom": {"H241": [0.0, 0.0, 0.0], "Si77": [1.3, 0.43, 0.9], "Si71": [-1.91, -0.67, 1.17], "Si52": [-0.73, 1.76, -1.65], "Ge56": [0.47, -1.92, -1.67], "Si62": [1.05, 2.41, -0.29], "Si81": [-0.19, -0.05, 2.64], "Si66": [2.32, -1.28, -0.3], "Ge69": [-2.57, 1.15, -0.24], "Si61": [-1.37, -2.46, -0.24], "Si41": [-0.16, -0.05, -3.02], "Ge87": [3.29, 1.05, 2.44], "Ge72": [0.47, 4.19, 1.19], "Ge73": [2.92, -3.04, 1.18], "Si96": [0.45, -1.85, 3.98], "Si92": [-0.78, 1.76, 4.0], "Ge57": [2.9, 2.97, -1.66]}, "PBEsol's initial-state changes of the near atoms' lines, with no hole, eV": {"Si77 2p": -0.43, "Si71 2p": -0.26, "Si52 2p": -0.25, "Ge56 2p": -0.27, "Si62 2p": -0.34, "Si81 2p": -0.41, "Si66 2p": -0.33, "Ge69 2p": -0.22, "Si61 2p": -0.19, "Si41 2p": -0.17, "Ge87 2p": -0.55, "Ge72 2p": -0.17, "Ge73 2p": -0.18, "Si96 2p": -0.22, "Si92 2p": -0.23, "Ge57 2p": -0.17}}], "agreement_of_the_functionals_on_the_changes": {"margin": 0.1, "all methods": {"on_each_atom's_sign": {"agree": 4, "disagree": 0}, "on_each_pair's_order": {"agree": 4, "disagree": 0, "too_close_to_tell": 2}}, "r²SCAN against HSE06": {"on_each_atom's_sign": {"agree": 4, "disagree": 0}, "on_each_pair's_order": {"agree": 5, "disagree": 0, "too_close_to_tell": 1}, "mean_difference": 0.0075, "mean_absolute_difference_as_percent_of_the_mean_size": 4.5, "mean_absolute_difference_in_changes_between_atoms_as_percent_of_their_mean_size": 5.2}, "PBEsol against HSE06": {"on_each_atom's_sign": {"agree": 4, "disagree": 0}, "on_each_pair's_order": {"agree": 4, "disagree": 0, "too_close_to_tell": 2}, "mean_difference": 0.0325, "mean_absolute_difference_as_percent_of_the_mean_size": 17.3, "mean_absolute_difference_in_changes_between_atoms_as_percent_of_their_mean_size": 19.8}}, "median minutes for one hole on 32 CPUs, with each functional starting from the last one's orbitals": {"PBEsol": 6.2, "r²SCAN": 9.7, "HSE06": 50.4}, "run_times": ["single points of the ground state in VASP, in PBEsol, then r²SCAN, then HSE06, 3 runs (240 to 241 atoms): 3,300 to 4,294 s each on 32 vCPUs (AMD EPYC, Intel Xeon).", "single points with a core hole in VASP, in PBEsol, then r²SCAN, then HSE06, 12 runs (240 to 241 atoms): 2,484 to 5,159 s each on 32 vCPUs (AMD EPYC, Intel Xeon)."]}